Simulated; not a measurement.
{"material": "amorphous BYO₃ on GaN", "family": "amorphous insulators on GaN and silicon carbide", "design": {"channel": "GaN", "host": "Y", "guest": "B", "share": 0.5, "nitrogen": 0}, "what": "one periodic stack of amorphous BYO₃ and GaN(0001), with two interfaces", "formula": "Ga120Y24B24H18N120O81", "method": "Quenched from the melt with the learned potential PET-MAD, and partly relaxed in r²SCAN with the channel's inner planes held. The barriers use this stack's line-up, HSE06 edges for the channel, and dielectric-dependent PBE0 edges for the vibrating glass. The channel is two mirrored halves, whose backs are capped with hydrogen and face each other across a gap.", "check_against_measurements": {"summary": "Barriers for holes were compared with 18 photoemission values from three groups, mostly of simple oxides on GaN. A change of insulator within one group's values was 0.63 eV off, against 1.03 eV for predicting no change, but among the metal oxides alone it was hardly better than predicting no change. Barriers for electrons failed the same check (1.6 eV off, no better than no change), and oxynitrides, the interface's own dipole and the other properties are unchecked.", "properties": {"barrier for holes": {"bar": "missed, with an error in a change of 0.63 eV, where 0.5 was allowed and predicting no change gives 1.03", "least_change_taken_as_resolved": "0.65 eV"}}, "failed": {"barrier for electrons": "an error in a change of 1.63 eV, against a bar of 0.50 and 1.60 for predicting no change"}}, "known_limit": "Against 12 measured cases on GaN and SiC, ten of this method's conduction edges were within about 0.8 eV, as often high as low. MgO's was about 3 eV too low, and that of an oxide of Al and Ti 1.5 eV too high. So a change in the barrier for electrons between insulators was no better than predicting none.", "caveats": ["By our own rule, a cell is partly crystallised if its cations' strongest Bragg peak is over half a perfect crystal's. Glassy ones have 0.15 to 0.4 of it, and some lie between.", "The hybrid's gaps of these glasses can miss those of real films by about 2 eV either way. Silica's is 9.9 eV against a measured 8.9 (Afanas'ev and Stesmans, 2000), and MgO's barriers on GaN are 2.3 eV for holes and 0.1 for electrons, against a measured 1.2 and 2.8 (Supardan and colleagues, 2019)."], "quench_ps": 13.8, "partly_crystallised": false, "strongest_bragg_peak_of_the_cations": 0.152, "barriers_ev": {"electrons": 3.047, "holes": 0.996}, "r2scan_gap_at_one_k_point_ev": 1.748, "largest_force_left_ev_angstrom": 0.126, "structure_from_learned_potential": {"lattice_angstrom": [[9.567, 5.524, 0.0], [-9.567, 5.524, 0.0], [0.0, 0.0, 46.765]], "sites_fractional": [["Ga", 0.0, 0.4986, 0.6018], ["Ga", 0.168, 0.8282, 0.5986], ["Ga", 0.9993, 0.9917, 0.6003], ["Ga", 0.1682, 0.3316, 0.6023], ["Ga", 0.331, 0.6644, 0.5975], ["Ga", 0.3436, 0.1733, 0.6], ["Ga", 0.5019, 0.5087, 0.5996], ["Ga", 0.6691, 0.8326, 0.6029], ["Ga", 0.4982, 0.998, 0.5915], ["Ga", 0.6729, 0.3341, 0.5958], ["Ga", 0.8264, 0.6568, 0.6013], ["Ga", 0.8312, 0.1639, 0.5992], ["N", 0.1647, 0.6626, 0.585], ["N", 0.332, 0.0007, 0.5853], ["N", 0.1686, 0.1638, 0.5884], ["N", 0.3299, 0.4971, 0.586], ["N", 0.5018, 0.8321, 0.5861], ["N", 0.5064, 0.3413, 0.5857], ["N", 0.6683, 0.6712, 0.5857], ["N", 0.835, 0.999, 0.5871], ["N", 0.6657, 0.1631, 0.5839], ["N", 0.8386, 0.5003, 0.5849], ["N", 0.9987, 0.8252, 0.587], ["N", 0.0009, 0.33, 0.5877], ["Ga", 0.1654, 0.6654, 0.544], ["Ga", 0.3313, 0.0002, 0.5432], ["Ga", 0.1664, 0.1666, 0.5454], ["Ga", 0.3326, 0.4986, 0.5444], ["Ga", 0.5011, 0.8312, 0.5436], ["Ga", 0.5007, 0.3351, 0.5441], ["Ga", 0.6673, 0.6674, 0.5447], ["Ga", 0.8332, 0.9992, 0.5451], ["Ga", 0.6683, 0.1676, 0.5424], ["Ga", 0.8356, 0.5018, 0.544], ["Ga", 0.9989, 0.8315, 0.5449], ["Ga", 0.001, 0.3338, 0.5453], ["N", 0.0, 0.5, 0.5307], ["N", 0.1667, 0.8333, 0.5307], ["N", 0.0, 0.0, 0.5307], ["N", 0.1667, 0.3333, 0.5307], ["N", 0.3333, 0.6667, 0.5307], ["N", 0.3333, 0.1667, 0.5307], ["N", 0.5, 0.5, 0.5307], ["N", 0.6667, 0.8333, 0.5307], ["N", 0.5, 0.0, 0.5307], ["N", 0.6667, 0.3333, 0.5307], ["N", 0.8333, 0.6667, 0.5307], ["N", 0.8333, 0.1667, 0.5307], ["Ga", 0.0, 0.5, 0.4889], ["Ga", 0.1667, 0.8333, 0.4889], ["Ga", 0.0, 0.0, 0.4889], ["Ga", 0.1667, 0.3333, 0.4889], ["Ga", 0.3333, 0.6667, 0.4889], ["Ga", 0.3333, 0.1667, 0.4889], ["Ga", 0.5, 0.5, 0.4889], ["Ga", 0.6667, 0.8333, 0.4889], ["Ga", 0.5, 0.0, 0.4889], ["Ga", 0.6667, 0.3333, 0.4889], ["Ga", 0.8333, 0.6667, 0.4889], ["Ga", 0.8333, 0.1667, 0.4889], ["N", 0.1667, 0.6667, 0.4752], ["N", 0.3333, 1.0, 0.4752], ["N", 0.1667, 0.1667, 0.4752], ["N", 0.3333, 0.5, 0.4752], ["N", 0.5, 0.8333, 0.4752], ["N", 0.5, 0.3333, 0.4752], ["N", 0.6667, 0.6667, 0.4752], ["N", 0.8333, 1.0, 0.4752], ["N", 0.6667, 0.1667, 0.4752], ["N", 0.8333, 0.5, 0.4752], ["N", 0.0, 0.8333, 0.4752], ["N", 1.0, 0.3333, 0.4752], ["Ga", 0.1667, 0.6667, 0.4334], ["Ga", 0.3333, 1.0, 0.4334], ["Ga", 0.1667, 0.1667, 0.4334], ["Ga", 0.3333, 0.5, 0.4334], ["Ga", 0.5, 0.8333, 0.4334], ["Ga", 0.5, 0.3333, 0.4334], ["Ga", 0.6667, 0.6667, 0.4334], ["Ga", 0.8333, 1.0, 0.4334], ["Ga", 0.6667, 0.1667, 0.4334], ["Ga", 0.8333, 0.5, 0.4334], ["Ga", 0.0, 0.8333, 0.4334], ["Ga", 1.0, 0.3333, 0.4334], ["N", 0.0, 0.5, 0.4197], ["N", 0.1667, 0.8333, 0.4197], ["N", 0.0, 0.0, 0.4197], ["N", 0.1667, 0.3333, 0.4197], ["N", 0.3333, 0.6667, 0.4197], ["N", 0.3333, 0.1667, 0.4197], ["N", 0.5, 0.5, 0.4197], ["N", 0.6667, 0.8333, 0.4197], ["N", 0.5, 0.0, 0.4197], ["N", 0.6667, 0.3333, 0.4197], ["N", 0.8333, 0.6667, 0.4197], ["N", 0.8333, 0.1667, 0.4197], ["Ga", 0.0, 0.5, 0.3778], ["Ga", 0.1667, 0.8333, 0.3778], ["Ga", 0.0, 0.0, 0.3778], ["Ga", 0.1667, 0.3333, 0.3778], ["Ga", 0.3333, 0.6667, 0.3778], ["Ga", 0.3333, 0.1667, 0.3778], ["Ga", 0.5, 0.5, 0.3778], ["Ga", 0.6667, 0.8333, 0.3778], ["Ga", 0.5, 0.0, 0.3778], ["Ga", 0.6667, 0.3333, 0.3778], ["Ga", 0.8333, 0.6667, 0.3778], ["Ga", 0.8333, 0.1667, 0.3778], ["N", 0.1667, 0.6667, 0.3641], ["N", 0.3333, 1.0, 0.3641], ["N", 0.1667, 0.1667, 0.3641], ["N", 0.3333, 0.5, 0.3641], ["N", 0.5, 0.8333, 0.3641], ["N", 0.5, 0.3333, 0.3641], ["N", 0.6667, 0.6667, 0.3641], ["N", 0.8333, 1.0, 0.3641], ["N", 0.6667, 0.1667, 0.3641], ["N", 0.8333, 0.5, 0.3641], ["N", 0.0, 0.8333, 0.3641], ["N", 1.0, 0.3333, 0.3641], ["H", 0.3333, 1.0, 0.3423], ["H", 0.1667, 0.1667, 0.3423], ["H", 0.3333, 0.5, 0.3423], ["H", 0.5, 0.8333, 0.3423], ["H", 0.6667, 0.6667, 0.3423], ["H", 0.6667, 0.1667, 0.3423], ["H", 0.8333, 0.5, 0.3423], ["H", 0.0, 0.8333, 0.3423], ["H", 1.0, 0.3333, 0.3423], ["Ga", 0.0038, 0.5086, 0.001], ["Ga", 0.1643, 0.8316, 0.0003], ["Ga", 0.0003, 0.0023, 0.9986], ["Ga", 0.1674, 0.3419, 0.9978], ["Ga", 0.3346, 0.6652, 0.0025], ["Ga", 0.3307, 0.168, 0.9987], ["Ga", 0.5001, 0.4991, 0.9978], ["Ga", 0.6695, 0.8386, 0.0003], ["Ga", 0.4979, 0.0016, 0.9981], ["Ga", 0.6659, 0.3336, 0.0], ["Ga", 0.8321, 0.6684, 0.0076], ["Ga", 0.8328, 0.1686, 0.9972], ["N", 0.1693, 0.6699, 0.0148], ["N", 0.3294, 1.0, 0.013], ["N", 0.1648, 0.1721, 0.0123], ["N", 0.3365, 0.4987, 0.0143], ["N", 0.5006, 0.8365, 0.0134], ["N", 0.4991, 0.3334, 0.0132], ["N", 0.6641, 0.667, 0.0139], ["N", 0.8362, 0.0058, 0.0134], ["N", 0.6664, 0.1663, 0.0128], ["N", 0.8335, 0.5016, 0.0146], ["N", 0.9997, 0.8358, 0.0144], ["N", 0.9975, 0.3371, 0.0125], ["Ga", 0.1671, 0.6672, 0.0561], ["Ga", 0.3336, 0.0007, 0.0549], ["Ga", 0.1668, 0.1681, 0.0545], ["Ga", 0.3335, 0.4986, 0.0555], ["Ga", 0.5003, 0.8347, 0.0552], ["Ga", 0.4995, 0.3333, 0.0549], ["Ga", 0.6639, 0.6662, 0.0562], ["Ga", 0.8344, 0.0017, 0.055], ["Ga", 0.667, 0.1659, 0.0547], ["Ga", 0.8332, 0.4983, 0.0566], ["Ga", 0.0019, 0.8358, 0.0564], ["Ga", 0.9997, 0.3328, 0.0547], ["N", 0.0, 0.5, 0.0692], ["N", 0.1667, 0.8333, 0.0692], ["N", 0.0, 0.0, 0.0692], ["N", 0.1667, 0.3333, 0.0692], ["N", 0.3333, 0.6667, 0.0692], ["N", 0.3333, 0.1667, 0.0692], ["N", 0.5, 0.5, 0.0692], ["N", 0.6667, 0.8333, 0.0692], ["N", 0.5, 0.0, 0.0692], ["N", 0.6667, 0.3333, 0.0692], ["N", 0.8333, 0.6667, 0.0692], ["N", 0.8333, 0.1667, 0.0692], ["Ga", 0.0, 0.5, 0.1111], ["Ga", 0.1667, 0.8333, 0.1111], ["Ga", 0.0, 0.0, 0.1111], ["Ga", 0.1667, 0.3333, 0.1111], ["Ga", 0.3333, 0.6667, 0.1111], ["Ga", 0.3333, 0.1667, 0.1111], ["Ga", 0.5, 0.5, 0.1111], ["Ga", 0.6667, 0.8333, 0.1111], ["Ga", 0.5, 0.0, 0.1111], ["Ga", 0.6667, 0.3333, 0.1111], ["Ga", 0.8333, 0.6667, 0.1111], ["Ga", 0.8333, 0.1667, 0.1111], ["N", 0.1667, 0.6667, 0.1248], ["N", 0.3333, 1.0, 0.1248], ["N", 0.1667, 0.1667, 0.1248], ["N", 0.3333, 0.5, 0.1248], ["N", 0.5, 0.8333, 0.1248], ["N", 0.5, 0.3333, 0.1248], ["N", 0.6667, 0.6667, 0.1248], ["N", 0.8333, 1.0, 0.1248], ["N", 0.6667, 0.1667, 0.1248], ["N", 0.8333, 0.5, 0.1248], ["N", 0.0, 0.8333, 0.1248], ["N", 1.0, 0.3333, 0.1248], ["Ga", 0.1667, 0.6667, 0.1666], ["Ga", 0.3333, 1.0, 0.1666], ["Ga", 0.1667, 0.1667, 0.1666], ["Ga", 0.3333, 0.5, 0.1666], ["Ga", 0.5, 0.8333, 0.1666], ["Ga", 0.5, 0.3333, 0.1666], ["Ga", 0.6667, 0.6667, 0.1666], ["Ga", 0.8333, 1.0, 0.1666], ["Ga", 0.6667, 0.1667, 0.1666], ["Ga", 0.8333, 0.5, 0.1666], ["Ga", 0.0, 0.8333, 0.1666], ["Ga", 1.0, 0.3333, 0.1666], ["N", 0.0, 0.5, 0.1803], ["N", 0.1667, 0.8333, 0.1803], ["N", 0.0, 0.0, 0.1803], ["N", 0.1667, 0.3333, 0.1803], ["N", 0.3333, 0.6667, 0.1803], ["N", 0.3333, 0.1667, 0.1803], ["N", 0.5, 0.5, 0.1803], ["N", 0.6667, 0.8333, 0.1803], ["N", 0.5, 0.0, 0.1803], ["N", 0.6667, 0.3333, 0.1803], ["N", 0.8333, 0.6667, 0.1803], ["N", 0.8333, 0.1667, 0.1803], ["Ga", 0.0, 0.5, 0.2221], ["Ga", 0.1667, 0.8333, 0.2221], ["Ga", 0.0, 0.0, 0.2221], ["Ga", 0.1667, 0.3333, 0.2221], ["Ga", 0.3333, 0.6667, 0.2221], ["Ga", 0.3333, 0.1667, 0.2221], ["Ga", 0.5, 0.5, 0.2221], ["Ga", 0.6667, 0.8333, 0.2221], ["Ga", 0.5, 0.0, 0.2221], ["Ga", 0.6667, 0.3333, 0.2221], ["Ga", 0.8333, 0.6667, 0.2221], ["Ga", 0.8333, 0.1667, 0.2221], ["N", 0.1667, 0.6667, 0.2358], ["N", 0.3333, 1.0, 0.2358], ["N", 0.1667, 0.1667, 0.2358], ["N", 0.3333, 0.5, 0.2358], ["N", 0.5, 0.8333, 0.2358], ["N", 0.5, 0.3333, 0.2358], ["N", 0.6667, 0.6667, 0.2358], ["N", 0.8333, 1.0, 0.2358], ["N", 0.6667, 0.1667, 0.2358], ["N", 0.8333, 0.5, 0.2358], ["N", 0.0, 0.8333, 0.2358], ["N", 1.0, 0.3333, 0.2358], ["H", 0.3333, 1.0, 0.2576], ["H", 0.1667, 0.1667, 0.2576], ["H", 0.3333, 0.5, 0.2576], ["H", 0.5, 0.8333, 0.2576], ["H", 0.6667, 0.6667, 0.2576], ["H", 0.6667, 0.1667, 0.2576], ["H", 0.8333, 0.5, 0.2576], ["H", 0.0, 0.8333, 0.2576], ["H", 1.0, 0.3333, 0.2576], ["Y", 0.5771, 0.4037, 0.6581], ["O", 0.6713, 0.0997, 0.8137], ["Y", 0.8517, 0.3591, 0.9362], ["O", 0.422, 0.149, 0.7123], ["Y", 0.2552, 0.9542, 0.7448], ["O", 0.9651, 0.5377, 0.8351], ["O", 0.5832, 0.7589, 0.6958], ["O", 0.433, 0.1684, 0.813], ["O", 0.6882, 0.908, 0.8293], ["O", 0.9722, 0.9396, 0.6385], ["O", 0.8413, 0.1759, 0.957], ["O", 0.4879, 0.5198, 0.6384], ["B", 0.6381, 0.7394, 0.8834], ["O", 0.3264, 0.1727, 0.9596], ["O", 0.4721, 0.9724, 0.7603], ["Y", 0.1798, 0.013, 0.9308], ["Y", 0.7521, 0.7569, 0.8228], ["B", 0.0681, 0.1352, 0.8777], ["O", 0.3721, 0.5199, 0.723], ["B", 0.5086, 0.9094, 0.738], ["O", 0.6385, 0.528, 0.6949], ["O", 0.7411, 0.2179, 0.7689], ["O", 0.4955, 0.7006, 0.8841], ["O", 0.133, 0.1242, 0.6674], ["O", 0.3755, 0.2713, 0.851], ["B", 0.4347, 0.9419, 0.9354], ["O", 0.1525, 0.9004, 0.698], ["B", 0.7741, 0.1995, 0.796], ["O", 0.2171, 0.8729, 0.7868], ["O", 0.5126, 0.5053, 0.9584], ["O", 0.8129, 0.7405, 0.7742], ["O", 0.9119, 0.28, 0.8041], ["B", 0.0818, 0.9691, 0.8406], ["B", 0.7301, 0.043, 0.8352], ["O", 0.6685, 0.6679, 0.8638], ["O", 0.8868, 0.9878, 0.6804], ["B", 0.8274, 0.498, 0.8368], ["O", 0.0376, 0.2179, 0.7447], ["O", 0.0852, 0.6724, 0.9181], ["O", 0.1655, 0.3896, 0.9596], ["B", 0.6243, 0.7809, 0.7242], ["O", 0.4411, 0.9322, 0.6736], ["O", 0.6613, 0.8333, 0.6414], ["O", 0.7801, 0.1527, 0.6377], ["B", 0.3816, 0.2759, 0.8821], ["O", 0.0396, 0.0761, 0.9047], ["O", 0.2745, 0.5462, 0.9192], ["Y", 0.9699, 0.3684, 0.7586], ["O", 0.3362, 0.1655, 0.8989], ["O", 0.3269, 0.6415, 0.9637], ["O", 0.0102, 0.5042, 0.64], ["B", 0.766, 0.3698, 0.883], ["O", 0.0295, 0.7739, 0.7379], ["B", 0.2931, 0.681, 0.8339], ["O", 0.8531, 0.4016, 0.718], ["O", 0.2413, 0.553, 0.8471], ["Y", 0.8033, 0.5656, 0.7368], ["O", 0.1914, 0.3392, 0.6423], ["Y", 0.385, 0.3213, 0.7309], ["Y", 0.5517, 0.3936, 0.797], ["B", 0.0386, 0.7893, 0.7093], ["O", 0.0039, 0.5486, 0.9616], ["O", 0.5272, 0.5776, 0.8124], ["O", 0.3677, 0.8264, 0.7208], ["O", 0.0314, 0.0401, 0.8548], ["Y", 0.3158, 0.0508, 0.6723], ["Y", 0.2914, 0.7375, 0.8965], ["O", 0.1266, 0.8034, 0.9612], ["B", 0.2469, 0.5175, 0.9475], ["O", 0.1844, 0.1151, 0.7429], ["O", 0.122, 0.2717, 0.8711], ["O", 0.0023, 0.986, 0.9599], ["O", 0.9438, 0.9769, 0.7566], ["B", 0.7255, 0.2306, 0.6499], ["O", 0.3143, 0.7984, 0.8485], ["B", 0.3564, 0.8306, 0.6923], ["Y", 0.4232, 0.5179, 0.8563], ["Y", 0.4139, 0.9443, 0.8076], ["O", 0.7013, 0.3213, 0.6344], ["O", 0.9254, 0.5348, 0.7688], ["O", 0.8133, 0.1293, 0.8552], ["Y", 0.38, 0.5587, 0.6738], ["O", 0.4002, 0.1909, 0.6371], ["O", 0.8926, 0.3782, 0.8886], ["B", 0.0569, 0.109, 0.7478], ["O", 0.3814, 0.3896, 0.7735], ["B", 0.843, 0.8434, 0.7548], ["O", 0.3342, 0.3313, 0.6798], ["O", 0.7546, 0.7924, 0.7293], ["B", 0.2175, 0.2664, 0.6628], ["O", 0.6861, 0.2051, 0.6774], ["O", 0.4505, 0.4085, 0.8929], ["O", 0.6844, 0.3543, 0.9615], ["B", 0.0759, 0.6778, 0.9465], ["O", 0.2184, 0.8318, 0.6369], ["O", 0.239, 0.7177, 0.6788], ["Y", 0.5058, 0.3266, 0.9343], ["O", 0.1657, 0.4712, 0.6996], ["O", 0.9353, 0.6854, 0.6925], ["B", 0.2381, 0.5021, 0.725], ["B", 0.2574, 0.7439, 0.6488], ["O", 0.1967, 0.5262, 0.7506], ["O", 0.3329, 0.7009, 0.8054], ["B", 0.9929, 0.0209, 0.6623], ["Y", 0.8486, 0.9985, 0.9337], ["O", 0.6848, 0.8409, 0.962], ["Y", 0.7682, 0.7388, 0.6718], ["O", 0.7342, 0.4001, 0.8562], ["O", 0.4855, 0.0188, 0.9597], ["O", 0.5464, 0.7935, 0.7464], ["Y", 0.9918, 0.343, 0.8506], ["O", 0.6769, 0.3343, 0.9055], ["O", 0.7703, 0.5493, 0.8172], ["O", 0.4857, 0.8628, 0.9237], ["O", 0.2275, 0.0227, 0.8383], ["O", 0.9904, 0.8487, 0.8272], ["Y", 0.004, 0.5196, 0.6838], ["Y", 0.0145, 0.6977, 0.7989], ["Y", 0.6768, 0.9856, 0.6753], ["Y", 0.4015, 0.5941, 0.7749], ["O", 0.6004, 0.3763, 0.751], ["O", 0.3213, 0.6772, 0.6369], ["O", 0.7203, 0.8149, 0.9055], ["Y", 0.6394, 0.2088, 0.7282], ["B", 0.342, 0.1518, 0.8343], ["O", 0.3276, 0.9364, 0.9193], ["Y", 0.5205, 0.6884, 0.9345], ["O", 0.7684, 0.6043, 0.638], ["O", 0.621, 0.0027, 0.72]]}, "structure_after_r2scan": {"lattice_angstrom": [[9.567, 5.524, 0.0], [-9.567, 5.524, 0.0], [0.0, 0.0, 46.765]], "sites_fractional": [["Ga", 0.0004, 0.4982, 0.602], ["Ga", 0.1673, 0.8274, 0.599], ["Ga", 0.9987, 0.991, 0.6007], ["Ga", 0.1676, 0.3302, 0.6028], ["Ga", 0.3305, 0.6637, 0.598], ["Ga", 0.3421, 0.1717, 0.6005], ["Ga", 0.5009, 0.508, 0.6002], ["Ga", 0.6685, 0.8317, 0.6032], ["Ga", 0.4984, 0.9979, 0.5921], ["Ga", 0.6725, 0.3336, 0.5962], ["Ga", 0.8253, 0.6553, 0.6016], ["Ga", 0.8305, 0.1631, 0.5999], ["N", 0.1651, 0.6626, 0.5851], ["N", 0.3317, 0.9999, 0.5855], ["N", 0.168, 0.163, 0.5884], ["N", 0.329, 0.4961, 0.5864], ["N", 0.5014, 0.8314, 0.5864], ["N", 0.5056, 0.3403, 0.5862], ["N", 0.6674, 0.67, 0.586], ["N", 0.8346, 0.9986, 0.5874], ["N", 0.6661, 0.1632, 0.5841], ["N", 0.8383, 0.4992, 0.5852], ["N", 0.998, 0.8245, 0.5873], ["N", 0.0006, 0.3291, 0.588], ["Ga", 0.1655, 0.6654, 0.5442], ["Ga", 0.3312, 0.0001, 0.5435], ["Ga", 0.1663, 0.1665, 0.5456], ["Ga", 0.3324, 0.4985, 0.5447], ["Ga", 0.501, 0.8312, 0.5439], ["Ga", 0.5007, 0.3352, 0.5445], ["Ga", 0.6672, 0.6674, 0.5449], ["Ga", 0.8332, 0.9993, 0.5453], ["Ga", 0.6684, 0.1677, 0.5427], ["Ga", 0.8356, 0.5018, 0.5443], ["Ga", 0.9987, 0.8313, 0.5452], ["Ga", 0.0009, 0.3336, 0.5456], ["N", 0.0, 0.5, 0.5307], ["N", 0.1667, 0.8333, 0.5307], ["N", 0.0, 0.0, 0.5307], ["N", 0.1667, 0.3333, 0.5307], ["N", 0.3333, 0.6667, 0.5307], ["N", 0.3333, 0.1667, 0.5307], ["N", 0.5, 0.5, 0.5307], ["N", 0.6667, 0.8333, 0.5307], ["N", 0.5, 0.0, 0.5307], ["N", 0.6667, 0.3333, 0.5307], ["N", 0.8333, 0.6667, 0.5307], ["N", 0.8333, 0.1667, 0.5307], ["Ga", 0.0, 0.5, 0.4889], ["Ga", 0.1667, 0.8333, 0.4889], ["Ga", 0.0, 0.0, 0.4889], ["Ga", 0.1667, 0.3333, 0.4889], ["Ga", 0.3333, 0.6667, 0.4889], ["Ga", 0.3333, 0.1667, 0.4889], ["Ga", 0.5, 0.5, 0.4889], ["Ga", 0.6667, 0.8333, 0.4889], ["Ga", 0.5, 0.0, 0.4889], ["Ga", 0.6667, 0.3333, 0.4889], ["Ga", 0.8333, 0.6667, 0.4889], ["Ga", 0.8333, 0.1667, 0.4889], ["N", 0.1667, 0.6667, 0.4752], ["N", 0.3333, 1.0, 0.4752], ["N", 0.1667, 0.1667, 0.4752], ["N", 0.3333, 0.5, 0.4752], ["N", 0.5, 0.8333, 0.4752], ["N", 0.5, 0.3333, 0.4752], ["N", 0.6667, 0.6667, 0.4752], ["N", 0.8333, 1.0, 0.4752], ["N", 0.6667, 0.1667, 0.4752], ["N", 0.8333, 0.5, 0.4752], ["N", 0.0, 0.8333, 0.4752], ["N", 1.0, 0.3333, 0.4752], ["Ga", 0.1667, 0.6667, 0.4334], ["Ga", 0.3333, 1.0, 0.4334], ["Ga", 0.1667, 0.1667, 0.4334], ["Ga", 0.3333, 0.5, 0.4334], ["Ga", 0.5, 0.8333, 0.4334], ["Ga", 0.5, 0.3333, 0.4334], ["Ga", 0.6667, 0.6667, 0.4334], ["Ga", 0.8333, 1.0, 0.4334], ["Ga", 0.6667, 0.1667, 0.4334], ["Ga", 0.8333, 0.5, 0.4334], ["Ga", 0.0, 0.8333, 0.4334], ["Ga", 1.0, 0.3333, 0.4334], ["N", 0.0, 0.5, 0.4197], ["N", 0.1667, 0.8333, 0.4197], ["N", 0.0, 0.0, 0.4197], ["N", 0.1667, 0.3333, 0.4197], ["N", 0.3333, 0.6667, 0.4197], ["N", 0.3333, 0.1667, 0.4197], ["N", 0.5, 0.5, 0.4197], ["N", 0.6667, 0.8333, 0.4197], ["N", 0.5, 0.0, 0.4197], ["N", 0.6667, 0.3333, 0.4197], ["N", 0.8333, 0.6667, 0.4197], ["N", 0.8333, 0.1667, 0.4197], ["Ga", 0.0, 0.5, 0.3778], ["Ga", 0.1667, 0.8333, 0.3778], ["Ga", 0.0, 0.0, 0.3778], ["Ga", 0.1667, 0.3333, 0.3778], ["Ga", 0.3333, 0.6667, 0.3778], ["Ga", 0.3333, 0.1667, 0.3778], ["Ga", 0.5, 0.5, 0.3778], ["Ga", 0.6667, 0.8333, 0.3778], ["Ga", 0.5, 0.0, 0.3778], ["Ga", 0.6667, 0.3333, 0.3778], ["Ga", 0.8333, 0.6667, 0.3778], ["Ga", 0.8333, 0.1667, 0.3778], ["N", 0.1667, 0.6667, 0.3641], ["N", 0.3333, 1.0, 0.3641], ["N", 0.1667, 0.1667, 0.3641], ["N", 0.3333, 0.5, 0.3641], ["N", 0.5, 0.8333, 0.3641], ["N", 0.5, 0.3333, 0.3641], ["N", 0.6667, 0.6667, 0.3641], ["N", 0.8333, 1.0, 0.3641], ["N", 0.6667, 0.1667, 0.3641], ["N", 0.8333, 0.5, 0.3641], ["N", 0.0, 0.8333, 0.3641], ["N", 1.0, 0.3333, 0.3641], ["H", 0.3333, 1.0, 0.3423], ["H", 0.1667, 0.1667, 0.3423], ["H", 0.3333, 0.5, 0.3423], ["H", 0.5, 0.8333, 0.3423], ["H", 0.6667, 0.6667, 0.3423], ["H", 0.6667, 0.1667, 0.3423], ["H", 0.8333, 0.5, 0.3423], ["H", 0.0, 0.8333, 0.3423], ["H", 1.0, 0.3333, 0.3423], ["Ga", 0.0036, 0.5084, 0.0015], ["Ga", 0.1641, 0.8313, 0.0003], ["Ga", 0.0005, 0.0024, 0.9987], ["Ga", 0.1672, 0.3418, 0.9982], ["Ga", 0.335, 0.665, 0.0026], ["Ga", 0.3313, 0.1683, 0.9988], ["Ga", 0.5003, 0.4988, 0.998], ["Ga", 0.6698, 0.8383, 0.0003], ["Ga", 0.4976, 0.0013, 0.9983], ["Ga", 0.6668, 0.3337, 1.0], ["Ga", 0.8325, 0.6685, 0.0071], ["Ga", 0.8326, 0.1683, 0.9973], ["N", 0.1699, 0.67, 0.015], ["N", 0.3294, 0.9999, 0.0131], ["N", 0.1653, 0.1723, 0.0124], ["N", 0.3366, 0.4983, 0.0145], ["N", 0.5009, 0.8366, 0.0134], ["N", 0.5, 0.3334, 0.0133], ["N", 0.6646, 0.667, 0.014], ["N", 0.8364, 0.0057, 0.0134], ["N", 0.6661, 0.1659, 0.0129], ["N", 0.8336, 0.5019, 0.0148], ["N", 1.0, 0.836, 0.0144], ["N", 0.9975, 0.337, 0.0128], ["Ga", 0.1672, 0.6673, 0.0561], ["Ga", 0.3335, 0.0006, 0.0548], ["Ga", 0.1669, 0.1682, 0.0544], ["Ga", 0.3335, 0.4985, 0.0555], ["Ga", 0.5003, 0.8348, 0.0551], ["Ga", 0.4996, 0.3333, 0.0548], ["Ga", 0.664, 0.6662, 0.056], ["Ga", 0.8344, 0.0017, 0.0549], ["Ga", 0.6669, 0.1659, 0.0546], ["Ga", 0.833, 0.4985, 0.0565], ["Ga", 0.0017, 0.8357, 0.0562], ["Ga", 0.9995, 0.3327, 0.0547], ["N", 0.0, 0.5, 0.0692], ["N", 0.1667, 0.8333, 0.0692], ["N", 0.0, 0.0, 0.0692], ["N", 0.1667, 0.3333, 0.0692], ["N", 0.3333, 0.6667, 0.0692], ["N", 0.3333, 0.1667, 0.0692], ["N", 0.5, 0.5, 0.0692], ["N", 0.6667, 0.8333, 0.0692], ["N", 0.5, 0.0, 0.0692], ["N", 0.6667, 0.3333, 0.0692], ["N", 0.8333, 0.6667, 0.0692], ["N", 0.8333, 0.1667, 0.0692], ["Ga", 0.0, 0.5, 0.1111], ["Ga", 0.1667, 0.8333, 0.1111], ["Ga", 0.0, 0.0, 0.1111], ["Ga", 0.1667, 0.3333, 0.1111], ["Ga", 0.3333, 0.6667, 0.1111], ["Ga", 0.3333, 0.1667, 0.1111], ["Ga", 0.5, 0.5, 0.1111], ["Ga", 0.6667, 0.8333, 0.1111], ["Ga", 0.5, 0.0, 0.1111], ["Ga", 0.6667, 0.3333, 0.1111], ["Ga", 0.8333, 0.6667, 0.1111], ["Ga", 0.8333, 0.1667, 0.1111], ["N", 0.1667, 0.6667, 0.1248], ["N", 0.3333, 1.0, 0.1248], ["N", 0.1667, 0.1667, 0.1248], ["N", 0.3333, 0.5, 0.1248], ["N", 0.5, 0.8333, 0.1248], ["N", 0.5, 0.3333, 0.1248], ["N", 0.6667, 0.6667, 0.1248], ["N", 0.8333, 1.0, 0.1248], ["N", 0.6667, 0.1667, 0.1248], ["N", 0.8333, 0.5, 0.1248], ["N", 0.0, 0.8333, 0.1248], ["N", 1.0, 0.3333, 0.1248], ["Ga", 0.1667, 0.6667, 0.1666], ["Ga", 0.3333, 1.0, 0.1666], ["Ga", 0.1667, 0.1667, 0.1666], ["Ga", 0.3333, 0.5, 0.1666], ["Ga", 0.5, 0.8333, 0.1666], ["Ga", 0.5, 0.3333, 0.1666], ["Ga", 0.6667, 0.6667, 0.1666], ["Ga", 0.8333, 1.0, 0.1666], ["Ga", 0.6667, 0.1667, 0.1666], ["Ga", 0.8333, 0.5, 0.1666], ["Ga", 0.0, 0.8333, 0.1666], ["Ga", 1.0, 0.3333, 0.1666], ["N", 0.0, 0.5, 0.1803], ["N", 0.1667, 0.8333, 0.1803], ["N", 0.0, 0.0, 0.1803], ["N", 0.1667, 0.3333, 0.1803], ["N", 0.3333, 0.6667, 0.1803], ["N", 0.3333, 0.1667, 0.1803], ["N", 0.5, 0.5, 0.1803], ["N", 0.6667, 0.8333, 0.1803], ["N", 0.5, 0.0, 0.1803], ["N", 0.6667, 0.3333, 0.1803], ["N", 0.8333, 0.6667, 0.1803], ["N", 0.8333, 0.1667, 0.1803], ["Ga", 0.0, 0.5, 0.2221], ["Ga", 0.1667, 0.8333, 0.2221], ["Ga", 0.0, 0.0, 0.2221], ["Ga", 0.1667, 0.3333, 0.2221], ["Ga", 0.3333, 0.6667, 0.2221], ["Ga", 0.3333, 0.1667, 0.2221], ["Ga", 0.5, 0.5, 0.2221], ["Ga", 0.6667, 0.8333, 0.2221], ["Ga", 0.5, 0.0, 0.2221], ["Ga", 0.6667, 0.3333, 0.2221], ["Ga", 0.8333, 0.6667, 0.2221], ["Ga", 0.8333, 0.1667, 0.2221], ["N", 0.1667, 0.6667, 0.2358], ["N", 0.3333, 1.0, 0.2358], ["N", 0.1667, 0.1667, 0.2358], ["N", 0.3333, 0.5, 0.2358], ["N", 0.5, 0.8333, 0.2358], ["N", 0.5, 0.3333, 0.2358], ["N", 0.6667, 0.6667, 0.2358], ["N", 0.8333, 1.0, 0.2358], ["N", 0.6667, 0.1667, 0.2358], ["N", 0.8333, 0.5, 0.2358], ["N", 0.0, 0.8333, 0.2358], ["N", 1.0, 0.3333, 0.2358], ["H", 0.3333, 1.0, 0.2576], ["H", 0.1667, 0.1667, 0.2576], ["H", 0.3333, 0.5, 0.2576], ["H", 0.5, 0.8333, 0.2576], ["H", 0.6667, 0.6667, 0.2576], ["H", 0.6667, 0.1667, 0.2576], ["H", 0.8333, 0.5, 0.2576], ["H", 0.0, 0.8333, 0.2576], ["H", 1.0, 0.3333, 0.2576], ["Y", 0.5708, 0.3985, 0.6586], ["O", 0.6694, 0.0947, 0.8143], ["Y", 0.8555, 0.3599, 0.9359], ["O", 0.4132, 0.1403, 0.7133], ["Y", 0.2516, 0.9484, 0.7455], ["O", 0.964, 0.5387, 0.8343], ["O", 0.5796, 0.7543, 0.6961], ["O", 0.4314, 0.1648, 0.8134], ["O", 0.6863, 0.9053, 0.8316], ["O", 0.9746, 0.9416, 0.639], ["O", 0.8408, 0.1751, 0.9573], ["O", 0.4853, 0.5176, 0.639], ["B", 0.6351, 0.7386, 0.8832], ["O", 0.3289, 0.1734, 0.9598], ["O", 0.47, 0.9684, 0.7603], ["Y", 0.181, 0.0154, 0.9308], ["Y", 0.7458, 0.7528, 0.8228], ["B", 0.0662, 0.1354, 0.8779], ["O", 0.3666, 0.5142, 0.7238], ["B", 0.5055, 0.9034, 0.7381], ["O", 0.6389, 0.5263, 0.6946], ["O", 0.7337, 0.2139, 0.7695], ["O", 0.4923, 0.6982, 0.8844], ["O", 0.1307, 0.1219, 0.6695], ["O", 0.3751, 0.2696, 0.8511], ["B", 0.4317, 0.9394, 0.9357], ["O", 0.1487, 0.895, 0.6991], ["B", 0.7699, 0.1946, 0.7963], ["O", 0.2154, 0.8672, 0.7873], ["O", 0.5132, 0.5041, 0.9588], ["O", 0.8075, 0.7332, 0.7745], ["O", 0.9083, 0.2751, 0.8039], ["B", 0.0749, 0.9678, 0.8403], ["B", 0.7297, 0.0417, 0.8362], ["O", 0.6648, 0.6653, 0.8639], ["O", 0.8845, 0.9827, 0.6812], ["B", 0.8255, 0.4953, 0.8363], ["O", 0.0362, 0.2136, 0.7452], ["O", 0.0863, 0.6674, 0.9187], ["O", 0.164, 0.3887, 0.9602], ["B", 0.6213, 0.7759, 0.7244], ["O", 0.4388, 0.9256, 0.6743], ["O", 0.6608, 0.8306, 0.6418], ["O", 0.7763, 0.1499, 0.6383], ["B", 0.3831, 0.2753, 0.8821], ["O", 0.0413, 0.083, 0.9054], ["O", 0.2748, 0.5439, 0.9196], ["Y", 0.963, 0.3622, 0.7583], ["O", 0.339, 0.1654, 0.8991], ["O", 0.3289, 0.6393, 0.9641], ["O", 0.0108, 0.5041, 0.6402], ["B", 0.7678, 0.3676, 0.8827], ["O", 0.0242, 0.7697, 0.7393], ["B", 0.2946, 0.6825, 0.8345], ["O", 0.8461, 0.3931, 0.718], ["O", 0.2397, 0.5554, 0.8483], ["Y", 0.7959, 0.5572, 0.7366], ["O", 0.1884, 0.3333, 0.6429], ["Y", 0.3728, 0.3111, 0.7322], ["Y", 0.5484, 0.3899, 0.7972], ["B", 0.0346, 0.7837, 0.7104], ["O", 0.0026, 0.5482, 0.9624], ["O", 0.5222, 0.5721, 0.8127], ["O", 0.3652, 0.8186, 0.7212], ["O", 0.0249, 0.0333, 0.8564], ["Y", 0.3117, 0.0427, 0.673], ["Y", 0.2909, 0.7348, 0.8965], ["O", 0.1255, 0.8024, 0.9614], ["B", 0.2474, 0.5158, 0.9478], ["O", 0.1779, 0.1051, 0.7452], ["O", 0.1218, 0.271, 0.8702], ["O", 0.0023, 0.9873, 0.9601], ["O", 0.935, 0.9713, 0.7576], ["B", 0.7176, 0.2249, 0.6502], ["O", 0.318, 0.8013, 0.8487], ["B", 0.3528, 0.8236, 0.6928], ["Y", 0.4193, 0.5151, 0.8565], ["Y", 0.4138, 0.9409, 0.8079], ["O", 0.6956, 0.3177, 0.635], ["O", 0.9165, 0.5267, 0.7686], ["O", 0.8139, 0.131, 0.8557], ["Y", 0.3764, 0.5552, 0.6745], ["O", 0.3924, 0.1853, 0.6379], ["O", 0.8947, 0.3767, 0.8885], ["B", 0.0508, 0.1019, 0.7487], ["O", 0.3732, 0.3823, 0.7746], ["B", 0.8375, 0.8367, 0.7551], ["O", 0.3324, 0.3299, 0.6807], ["O", 0.7503, 0.7855, 0.7295], ["B", 0.2162, 0.2624, 0.6635], ["O", 0.6748, 0.1974, 0.6776], ["O", 0.4503, 0.4078, 0.893], ["O", 0.6872, 0.3542, 0.9615], ["B", 0.0758, 0.6764, 0.9469], ["O", 0.2155, 0.8286, 0.6375], ["O", 0.2342, 0.7131, 0.6792], ["Y", 0.5087, 0.3271, 0.9341], ["O", 0.1602, 0.4673, 0.7006], ["O", 0.9324, 0.6792, 0.6937], ["B", 0.2332, 0.4979, 0.7259], ["B", 0.2528, 0.7387, 0.6491], ["O", 0.1915, 0.5212, 0.7516], ["O", 0.3376, 0.6994, 0.8063], ["B", 0.992, 0.0191, 0.6632], ["Y", 0.8475, 0.998, 0.9335], ["O", 0.6854, 0.8388, 0.9621], ["Y", 0.7657, 0.734, 0.672], ["O", 0.7352, 0.3948, 0.8557], ["O", 0.4833, 0.0172, 0.96], ["O", 0.5446, 0.7891, 0.7468], ["Y", 0.9918, 0.3445, 0.8499], ["O", 0.6804, 0.3359, 0.9054], ["O", 0.7649, 0.5459, 0.8175], ["O", 0.4816, 0.8585, 0.9245], ["O", 0.2204, 0.0234, 0.8375], ["O", 0.9838, 0.8473, 0.8268], ["Y", 0.9983, 0.513, 0.6841], ["Y", 0.0066, 0.6972, 0.7974], ["Y", 0.6749, 0.9819, 0.6758], ["Y", 0.3982, 0.5892, 0.7754], ["O", 0.5914, 0.3705, 0.7509], ["O", 0.3183, 0.6732, 0.6375], ["O", 0.7175, 0.8147, 0.9053], ["Y", 0.6314, 0.2018, 0.7288], ["B", 0.3382, 0.15, 0.8342], ["O", 0.3243, 0.9333, 0.9197], ["Y", 0.5203, 0.6862, 0.9343], ["O", 0.7665, 0.6012, 0.6382], ["O", 0.6188, 0.9976, 0.7203]]}, "definitions": "The barrier for holes is the channel's valence edge less the insulator's, and that for electrons is the insulator's conduction edge less the channel's. By our own rule, the glass's valence edge passes over one filled level for every 20 anions, which in oxides usually puts it 0.2 to 0.7 eV under the highest, and with nitrogen can put it further. Its conduction edge passes over up to as many empty levels that are spread over fewer than ten atoms.", "run_times": ["r²SCAN and HSE06 on the channel's crystal (4 atoms): 11 s on 16 vCPUs (Intel Xeon).", "melt, quench and vibrations of the glass with PET-MAD, 6 runs (110 atoms): 955 to 2,350 s each on 4 vCPUs (AMD EPYC, Intel Xeon).", "r²SCAN relaxation of the glass in the DFT code, 6 runs (110 atoms): 108 to 601 s each on 16 vCPUs (AMD EPYC, Intel Xeon).", "levels of the glass in the DFT code, once with HSE06 and twice with dielectric-dependent PBE0, 6 runs (110 atoms): 161 to 484 s each on 16 vCPUs (AMD EPYC, Intel Xeon).", "melt and quench of the insulator on the channel with PET-MAD, 10 runs (297 atoms): 706 to 1,628 s each on 16 vCPUs (AMD EPYC, Intel Xeon).", "r²SCAN relaxation of the stack in the DFT code, 10 runs (387 atoms): 352 to 535 s each on 16 vCPUs (AMD EPYC, Intel Xeon)."]}